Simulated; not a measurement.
{"formula": "Rb6Si10O23", "space_group": "P-62m", "property": "band gap", "method": {"name": "HSE06, without phonons or spin–orbit coupling, but for the values that name the coupling", "program": "dft", "known_error": "In our tests on crystals other than halides to which it gave 4 to 6 eV, HSE06 missed 14 measured band gaps by 0.4 eV on average, nearly always too narrow, and 28 edges of absorption by as much, either way."}, "notes": ["HSE06's band edges were sought on its k-mesh, at points where the ground state's bands lie at or near their edges, and where its own levels pointed to a narrower gap. So a place that symmetry doesn't fix is usually taken from those bands, and is only rough.", "Coordinates of k are in the reciprocal axes of the conventional cell.", "The remaining notes are on the crystal's structure and ground state.", "A real form can lie above another if it is made at high pressure or temperature. DFT can also misrank two forms, as r²SCAN puts rutile above anatase, and hcp Co above bcc."], "structure": {"cell": {"a": 9.551, "c": 8.225}, "sites": [["Rb", "3f", 0.2387, 0, 0], ["Rb", "3g", 0.2525, 0, 0.5], ["Si", "4h", "1/3", "2/3", 0.1956], ["Si", "6i", 0.6037, 0, 0.3025], ["O", "2c", "1/3", "2/3", 0], ["O", "3g", 0.6166, 0, 0.5], ["O", "6i", 0.752, 0, 0.2219], ["O", "12l", 0.1502, 0.5706, 0.2603]], "relaxed_in": "r²SCAN", "starting_structure": "a calculated one from the Materials Project"}, "values": {"band_gap_eV": 5.76, "gap_type": "indirect", "valence_top_at": "A", "conduction_bottom_at": "Γ", "least_direct_gap_eV": 5.94, "least_direct_gap_at": "near k = (0, 0, 0.07)", "band_gap_with_spin_orbit_eV": 5.76}, "ground_state": {"method": "r²SCAN", "program": "dft", "energy_above_hull_meV_per_atom": 19, "band_gap_eV": 4.72, "magnetic_order": "none"}, "notes_on_the_results": {"notes": ["Spin–orbit coupling doesn't change the gap in r²SCAN on this structure, and so is taken not to change HSE06's.", "The remaining notes are on the crystal's structure and ground state.", "Another structure of this formula, a measured one (COD 1528018) in space group Amm2, lies 19 meV per atom below the crystal."]}, "run_times": {"this_property": ["HSE06 single point with band energies (39 atoms, 12 k-points, bands at 5 k-points): 63 s on 16 vCPUs (AMD EPYC).", "r²SCAN+SOC single point with band energies (39 atoms, 3×3×3 k-mesh, with a search for the band edges over many further k-points): 1.9 min on 16 vCPUs (AMD EPYC).", "Together these used 47 vCPU-minutes.", "Of these, the runs added for a study of the band edges with spin–orbit coupling (methods run: r²SCAN+SOC) used 30 vCPU-minutes.", "A calculation may also rest on runs that weren't added for it."]}}